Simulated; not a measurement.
{"formula": "CsNaCeS3", "space_group": "P2_1/m", "property": "relaxed structure and formation energy", "method": {"name": "r²SCAN+rVV10", "program": "dft", "known_error": "On compounds with a large volume per atom in our tests, it missed measured formation enthalpies by 0.06 eV per atom and volumes by 1.7% on average. Its competing phases and elements may have used any of our builds. Put on one zero, their energies agreed within 0.13 meV per atom in nine of ten, but about one magnetic run in fifty ended in another state."}, "notes": ["The hull is built from a list of measured and predicted phases of these elements, in the same method. Most of those were relaxed by a learned potential and then loosely by DFT, which in a few left the potential's cell as it was.", "A label such as S1 counts that element's sites, in the structure's order.", "The formation energy is relative to bcc Cs, bcc Na, fcc Ce and orthorhombic S₈.", "Our list of phases has no other structure of this formula, so none was compared.", "r²SCAN leaves the 4f electron of trivalent Ce at the Fermi level, which can make an insulator a metal. A partly filled 4f shell has several states in r²SCAN, and a calculation can end in one that is up to 0.1 eV per atom above the lowest.", "The gap in r²SCAN+rVV10 is typically 20 to 30% too narrow, by our tests."], "caution": "Some of these results are doubtful; see the notes after them.", "values": {"formation_energy_eV_per_atom": -1.707, "energy_above_hull_meV_per_atom": 104, "cohesive_energy_eV_per_atom": 4.29, "band_gap_eV": 1.34, "gap_is_direct": true, "least_direct_gap_eV": 1.34, "density_g_per_cm3": 3.6, "volume_Å3_per_atom": 30.13, "magnetic_order": "none", "dimensions_of_bonding": 3, "is_polar": false, "nearest_neighbours_Å": {"Na–S": 2.65, "Ce–S": 2.66, "Cs–S": 3.53}, "neighbours": {"Cs": "7 S at 3.53 to 3.85 Å [1 more S at 4.55 Å]", "Na": "4 S (3 at 2.65 and 1 at 2.74 Å) [NaS₄ tetrahedron, angles 99 to 123°]", "Ce": "6 S at 2.66 to 2.81 Å [CeS₆ octahedron, angles 79 to 102°]", "S1": "1 Na at 2.65 Å, 2 Ce at 2.76 Å and 3 Cs (1 at 3.63 and 2 at 3.85 Å)", "S2": "3 Ce (1 at 2.75 and 2 at 2.81 Å) and 2 Cs at 3.53 Å", "S3": "3 Na (2 at 2.65 and 1 at 2.74 Å), 1 Ce at 2.66 Å and 2 Cs at 3.73 Å"}, "shortest_distances_of_other_pairs_Å": {"Na–Na": 2.96, "Na–Ce": 3.53, "Cs–Na": 3.97}, "lowest_mixture_of_other_formulas": [{"formula": "Cs3NaCe2S6", "space_group": "C2/m", "share_of_atoms": 0.667, "formation_energy_eV_per_atom": -1.821, "structure_is_from": "Alexandria"}, {"formula": "Na2CeS3", "space_group": "C2/m", "share_of_atoms": 0.333, "formation_energy_eV_per_atom": -1.79, "structure_is_by_analogy": true}], "energy_above_that_mixture_meV_per_atom": 104}, "structure": {"cell": {"a": 8.949, "b": 4.278, "c": 9.901, "beta": 107.49}, "sites": [["Cs", "2e", 0.2351, 0.25, 0.2668], ["Na", "2e", 0.0689, 0.25, 0.6032], ["Ce", "2e", 0.6807, 0.25, 0.1444], ["S", "2e", 0.1358, 0.25, 0.8829], ["S", "2e", 0.5234, 0.25, 0.8595], ["S", "2e", 0.7681, 0.25, 0.4256]], "relaxed_in": "r²SCAN+rVV10", "before_relaxation": {"source": "a calculated one from the Alexandria database", "space_group": "P2_1/m", "cell": {"a": 9.345, "b": 4.31, "c": 9.937, "beta": 107.97}, "sites": [["Cs", "2e", 0.2351, 0.25, 0.2627], ["Na", "2e", 0.0698, 0.25, 0.6048], ["Ce", "2e", 0.6757, 0.25, 0.1455], ["S", "2e", 0.1518, 0.25, 0.8863], ["S", "2e", 0.5203, 0.25, 0.8585], ["S", "2e", 0.774, 0.25, 0.4289]]}}, "notes_on_the_results": {"notes": ["DFT reaches this structure both by itself and after a learned potential has taken the relaxation's first steps. No distortion of lower symmetry was looked for, except any that an order of spins or orbitals brings, so the crystal may be unstable against one.", "Through its 4 S, Na shares edges with 2 Na and 2 Ce, and corners with 2 Na (Na–S–Na 108°) and 1 Ce. Through its 6 S, Ce shares edges with 2 Na and 4 Ce, and a corner with 1 Na. That count leaves out Cs.", "No moments survive from a start with parallel spins.", "The band gap is direct, at Γ.", "Its Ce comes out tetravalent, with no moment, which is doubtful in a compound without N, O, F or Cl: in our tests Ce was trivalent in all 30 such compounds that had a gap and a measured structure, though most of their formulas ask for that. So the real crystal, if it exists, may have moments on Ce, and then a narrower gap or none, whatever the method's usual error."]}, "run_times": {"relaxation_and_ground_state": ["The learned potential PET-MAD, first guess at the structure, which DFT may not use (12 atoms): 15 s on 4 vCPUs (AMD EPYC).", "r²SCAN+rVV10 single point, 2 runs (12 atoms, 24 k-points, spin-polarised): 27 to 30 s each on 4 vCPUs (Intel Xeon).", "r²SCAN+rVV10 single point (12 atoms, 120 k-points): 10 s on 16 vCPUs (Intel Xeon).", "r²SCAN+rVV10 relaxation, 2 runs (12 atoms): 6 s (18 k-points, 5 steps) and 10 s (24 k-points, 6 steps) on 16 vCPUs.", "r²SCAN+rVV10 single point with band energies (12 atoms, 24 k-points, bands at 84 k-points): 12 s on 16 vCPUs (Intel Xeon).", "r²SCAN+rVV10 single point with band energies (12 atoms, 24 k-points, bands at 5 k-points): 16 s on 4 vCPUs (Intel Xeon).", "Together these used 16 vCPU-minutes."]}}